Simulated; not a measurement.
{"fragment": "Ti(cyclo[CCHCHCHCH])", "formula": "TiC5H4", "face": "C54-TiSi₂(111)", "about": "Part of a network of reactions for the thermal atomic layer deposition of TiSi2 on itself. The slab was cut from the crystal at rev-vdW-DF2's lattice (a = 4.805, b = 8.267, c = 8.541 Å), and is 6.9 Å thick, with its lowest 42% of atoms held and Si outermost. In rev-vdW-DF2 it had the lowest surface energy of 26 endings of 9 low-index faces that aren't polar, each in its smallest cell, at chemical potentials midway between those of the film's equilibria with its two neighbouring solids. In rev-vdW-DF2's tests of this slab with Cl, CO and an adatom, a finer k-mesh than the energies' moved an energy of adsorption by up to 0.01 eV (1.1%), a wider cell (where the site was the same) by 0.006 eV (0.5%), and more held layers by 0.04 eV (3.5%), where the percentages are of those energies' mean size. The film is taken to be this form of the crystal, though it may grow in another, or be amorphous.", "method": "Plane-wave PAW DFT. rev-vdW-DF2 made the structures and vibrations, from starts that learned potentials proposed, and r²SCAN+rVV10, optB88-vdW and RPBE are single points on those structures. optB88-vdW is close kin to rev-vdW-DF2, so their agreement shows little, and RPBE has no dispersion, so it binds large fragments too weakly. A star marks what is adsorbed. Each fragment is alone in its cell on a clean face, where a film that grows is crowded and rough. Energies are electronic, with no zero-point energy unless they say so. The slab is Ti24Si48, with its lowest 30 atoms held, in a cell of 1.36 nm² by 25 Å, with a dipole correction. Its k-mesh is 2×2 shifted for structures and 3×3 for energies, which are extrapolated from a Gaussian smearing of 0.2 eV. Each energy had a search for lower electronic states. rev-vdW-DF2's also tested for a magnet, and the other methods have spin only where it found one. Free molecules and solids were relaxed in rev-vdW-DF2 too, in cells and meshes of their own, and each method has one cutoff for them and the slab. Atoms count as bonded within 1.22 times the sum of their covalent radii plus 0.1 Å, and hollows of different stacking aren't told apart. Wavenumbers are with the slab held still, so by the reduced mass the stretch of a bond to one of its atoms is too low, by up to about half where that atom is much the lighter.", "search": "The learned potential PET-MAD relaxed 112 starts, which were made by docking it at random sites. It then tried 96 changes to the lowest. Another learned potential relaxed 144 more starts. DFT relaxed 3 of the proposed structures.", "known_errors": ["Against 9 binding energies of H, O and small molecules on Ru, Rh and Ir, derived from measurements, the mean absolute error was 0.33 eV (29% of the mean size) in rev-vdW-DF2, 0.49 (43%) in r²SCAN+rVV10, 0.33 (29%) in optB88-vdW and 0.29 (25%) in RPBE. In rev-vdW-DF2, all of them were too strong. RPBE's error is mostly that of NH₃ and two alkanes, which it binds too weakly or not at all. In rev-vdW-DF2, 7 differences between them of over 0.2 eV (0.61 on average) were 25% off, and 100% had the right sign. So rev-vdW-DF2 missed our pass mark (0.2 eV and 25%, with differences under 50% off and 85% right in sign). Trends between faces are barely tested. No measured case had a halogen, a precursor or a large ligand, or was on Mo or a compound.", "In all 26 whole reactions that were checked against tabulated enthalpies (of metal halides, carbonyls and RuO₄), all four methods put the way from the gaseous precursor to the film too far uphill, by a mean 1.6 to 1.9 eV a molecule (47% to 57% of the mean size). Their spread doesn't show this error, and how it's shared among the steps is unknown.", "A random 75 early fragments were searched again, about three times as hard and from another seed. In rev-vdW-DF2 that found a state over 0.1 eV lower (3% of a mean formation energy) in 6 of them, by at most 0.8 eV. The larger ones among them had had about 50 to 65 starts on PET-MAD, where later ones have 112."], "first_starts_that_became_something_else_on_PET-MAD": {"TiH(cyclo[CCCHCHCH])*": 2}, "formation_energy_eV": {"reaction": "Ti(solid) + 5 CH4(g) → Ti(cyclo[CCHCHCHCH])* + 8 H2(g)", "rev-vdW-DF2": 3.95, "r²SCAN+rVV10": 4.61, "optB88-vdW": 3.93, "RPBE": 5.23, "range": "1.30 eV, 29% of their mean size (0.68 eV without RPBE)", "signs": "agree"}, "in_rev-vdW-DF2": {"bonded": "Ti to 4 Si and 2 Ti; C to 1 Si", "bonds_to_the_slab_Å": {"Ti1–Si(s)": [2.55, 2.58, 2.81, 2.92], "Ti1–Ti(s)": [2.7, 3.38], "C2–Si(s)": [1.89]}, "own_bonds_Å": {"Ti1–C2": 2.3, "Ti1–C3": 2.33, "C2–C3": 1.44, "Ti1–C5": 2.38, "C3–C5": 1.41, "Ti1–C7": 2.38, "C5–C7": 1.43, "Ti1–C9": 2.34, "C2–C9": 1.44, "C7–C9": 1.42}, "bader_charge_e": 0.05, "bader_charges_e": {"Ti1": 1.21, "C2": -0.79, "C3": -0.15, "C5": -0.14, "C7": -0.14, "C9": -0.15}, "work_function_eV": {"clean": 4.68, "with_it": 4.37}, "d_band_centre_of_the_bonded_atoms_when_clean_eV": 1.08, "largest_move_of_a_slab_atom_Å": 0.34, "poses_and_their_eV_above_it_on_the_structures_mesh": [["Ti to 4 Si and 2 Ti; C to 1 Si", 0.0], ["Ti to 4 Si and 2 Ti; C to 1 Si", 0.04], ["Ti to 4 Si and 1 Ti; C to 1 Si", 0.29]], "structure_Å": "Ti1 0.00 0.00 0.76; C2 0.97 -1.74 1.91; C3 -0.37 -1.60 2.42; H4 -1.17 -2.32 2.30; C5 -0.49 -0.34 3.06; H6 -1.38 0.05 3.54; C7 0.78 0.31 2.99; H8 1.01 1.30 3.38; C9 1.67 -0.54 2.30; H10 2.72 -0.33 2.08; Ti(s) -0.13 -0.01 -1.94; Ti(s) 2.79 -0.73 -1.00; Si(s) 1.64 1.56 -0.47; Si(s) -1.03 -2.19 -0.66; Si(s) -1.96 1.49 0.10; Si(s) 1.26 -2.58 0.24"}, "run_times": ["a search for a fragment's poses with the learned potential PET-MAD (82 atoms): 840 s on 16 vCPUs (AMD EPYC).", "relaxations with a learned potential, and not DFT (82 atoms): 28 s on one shared H100.", "rev-vdW-DF2 relaxation of a slab, 4 runs (72 to 82 atoms): 25 to 148 s each on 16 vCPUs (AMD EPYC).", "rev-vdW-DF2 single point on a slab, with a search for lower electronic states, 3 runs (72 to 82 atoms): 14 to 272 s each on 16 vCPUs (AMD EPYC).", "r²SCAN+rVV10 single point on a slab, with a search for lower electronic states, 2 runs (72 to 82 atoms): 85 to 104 s each on 16 vCPUs (AMD EPYC).", "optB88-vdW single point on a slab, with a search for lower electronic states, 2 runs (72 to 82 atoms): 27 to 43 s each on 16 vCPUs (AMD EPYC).", "RPBE single point on a slab, with a search for lower electronic states, 2 runs (72 to 82 atoms): 19 to 35 s each on 16 vCPUs (AMD EPYC).", "rev-vdW-DF2 force constants of an adsorbate by finite differences in the DFT code, 2 runs (82 atoms): 395 to 497 s each on 16 vCPUs (AMD EPYC)."]}